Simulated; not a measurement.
{"property": "core-level binding energies and their shifts (XPS)", "surface": "bare amorphous InGaZnO₄", "species": "NF3 (nitrogen trifluoride), after a reaction on the surface. It is split into NO (with O from the slab, bonded to the surface's O), F (bonded to the surface's In and Zn) and 2 × F (bonded to the surface's Ga). Within the adsorbate 3 F–N bonds opened. Within the slab 2 In–O and 2 Ga–O bonds opened and 1 Ga–O, 1 In–O and 1 Zn–O bonds formed.", "structure_from": "r²SCAN+rVV10 in our DFT code relaxed it, after a search with a learned potential. That search was for the whole adsorbate and met this product on the way, so other products may lie lower, and the barrier to it wasn't calculated. In that functional it lies at -5.98 eV from the clean slab and the free adsorbate.", "series": ["Core levels of the products of the adsorption of fluorinating gases on bare amorphous InGaZnO₄, changing the gas", "Core levels of the products of the adsorption of the compounds MF3 on bare amorphous InGaZnO₄, changing the central atom M"], "slab": "The slab was cut from a glass that the learned potential PET-MAD-S 1.6 quenched from the melt, and that r²SCAN+rVV10 relaxed to zero stress. Its lower part is held, and carries three split water molecules. That potential placed the water, and annealed the slab, and r²SCAN+rVV10 then chose among several forms. Here its cell has 51 O, 12 Zn, 12 In, 12 Ga, 6 H, N and 3 F in all, on 1.16 nm², which makes 0.86 of the added species per nm². This is one patch of 1.2 nm² of one glass, whose sites differ from each other and from other patches'.", "definition": "A binding energy is the energy that takes one electron out of that atom's core shell, with the other electrons relaxed and the nuclei held, as in the main line of an X-ray photoelectron spectrum (XPS). It counts from the clean face's vacuum level, with the substrate's own lines held where they are on the clean face, as spectra are aligned in practice. A measured spectrum counts from the sample's Fermi level, and so lies several eV lower, so it's the distances between the lines here, the substrate's included, that compare with one. A shift is this line less the other, so that a positive one is a higher binding energy. Its initial-state part is the change in the depth of the shell's Kohn–Sham level without a hole, and its final-state part is the rest, which is negative where the hole is better screened. Satellites, multiplets and vibrations are left out.", "method": "Plane-wave PAW DFT in VASP 6.6.1, in r²SCAN, HSE06 and PBEsol, all on that one structure, with a cutoff of 450 eV, real-space projectors, Gaussian smearing of 0.05 eV, the Γ point, and the Coulomb kernel cut off across the vacuum. The PAW files are O, Zn, In_d, Ga_d, H, N_GW and F. Each energy is the difference of two self-consistent total energies, with and without the hole (ΔSCF). The hole is spherical and has no spin, and the rest of the core is frozen. The runs have no spin. The electron leaves the slab. Our own classical correction turns the thin slab, with a hole in every cell, into a thick solid with one hole. It treats the hole as a charge in a layered dielectric (after Komsa and Pasquarello, Phys. Rev. Lett. 110, 095505, 2013), whose permittivity is the slab's own answer to a field in r²SCAN. With a hole the bands' fillings are held, with few or no empty bands, so VASP's warnings of too few bands and of their order are expected. The energy is minimised until a step gains under 3 meV, or for at most 16 steps (twice, if those still gain over 30), in PBEsol from the ground state's orbitals, and then in each other functional from the last one's. That aims at the state which grows out of the ground state, though where the hole pulls an empty level down, electrons can drift into it. Charges are Bader's, from critic2, and count the hole's own. They're only a rough guide to a shift, since a hole makes its atom's basin swell, and the border between two atoms of one element moves easily. So a species' gain of Bader electrons overstates what the hole draws from the slab, most of all where its atom is bonded to the surface. A bond here is a distance within about 0.4 Å of the sum of two covalent radii.", "scale": "The calculation gives only differences, so each functional is made to match one measured line of each element, which no shift depends on: F 1s at 694.31 eV in HF gas (as given by Beach, 1985); N 1s at 405.52 eV in NH3 gas (as given by Jana and Herbert, 2023); O 1s at 539.9 eV in H2O gas (as given by Ozaki et al., 2016); Zn 2p3/2 at 1021.8 eV from the Fermi level in zinc (as given by the X-Ray Data Booklet), with HSE06 made to match r²SCAN on ZnMe2 gas instead; In 3d5/2 at 443.9 eV from the Fermi level in indium (as given by the X-Ray Data Booklet), with HSE06 made to match r²SCAN on InMe3 gas instead; Ga 2p3/2 at 1116.4 eV from the Fermi level in gallium (as given by the X-Ray Data Booklet), with HSE06 made to match r²SCAN on GaMe3 gas instead. ", "known_errors": "Our lab check was on OH, water and small molecules on oxides, half of them on TiO₂. r²SCAN missed 14 measured shifts between two lines of one element in one sample by 0.30 eV on average, or 11% of their mean size (HSE06 by 0.31 eV and PBEsol by 0.29 eV), and by 1.1 at most, and had the right sign in 14 of the 14 of 0.2 eV or more. It missed 4 distances between lines of unlike elements by 0.34 eV on average, or 0.16% (HSE06 by 0.26 eV and PBEsol by 0.53 eV), and by 0.5 at most. That met our own marks. It had no case like this one, with such a species on this sort of substrate, so these values' errors may be larger. The scale of Zn, In and Ga is set in a metallic crystal, and carries over to other materials less well. On such scales r²SCAN's binding energies of gases were off from measurements by -0.1 to +0.1 eV for Sn, -1.2 to -0.3 eV for Ti, -1.1 to -0.3 eV for Cr, +0.3 to +0.4 eV for Fe and +0.2 to +0.9 eV for Co (at most 0.3%), and no other element was tested. A distance between such a line and another element's has that error too, and shifts between like compounds should be surer. On the molecules by which we chose the PAW files, r²SCAN's shifts differed on average from those of all-electron PySCF, whose whole core relaxes, by 0.03 eV for F (3%; 8 molecules; 0.01 eV in the final-state part alone), 0.04 eV for N (1%; 8 molecules; 0.02 eV in the final-state part alone), 0.03 eV for O (2%; 8 molecules; 0.05 eV in the final-state part alone), 0.14 eV for Zn (6%; 3 molecules; 0.29 eV in the final-state part alone), 0.04 eV for In (2%; 3 molecules; 0.08 eV in the final-state part alone) and 0.04 eV for Ga (2%; 4 molecules; 0.29 eV in the final-state part alone). In tests on a few insulators and semiconductors, a line moved by 0.03 eV on average and 0.16 at most with the holes twice as far apart, at the same coverage (21 holes, in PBEsol); by 0.03 eV on average and 0.10 at most with a thicker slab (9 holes, in PBEsol); by 0.01 eV on average and 0.08 at most with a finer k-mesh (15 holes, in PBEsol); by 0.03 eV on average and 0.13 at most with a cutoff of 600 eV and exact projectors (9 holes, in r²SCAN). Between our thin slabs of one compound, the distance of the substrate's own lines from each other varies by up to about 0.4 eV (0.7 in SrTiO₃). No shift of a surface species from a free molecule was checked against measurements, and such a one also has the error of the face's vacuum level. The lines are for this coverage, and include the field of the species in the other cells. In three PBEsol tests outside metals, a quarter of the coverage moved a line by 0.14 to 0.37 eV, or 14 to 27% of the species' change to the vacuum level. A line also depends on its structure: bonds 0.02 Å shorter moved one molecule's Hf 4f by 0.22 eV.", "not_calculated": "The lines of 6 further sorts of atom in or beside the species.", "substrate": {"about": "Its own lines are of a hole on one atom near the clean slab's middle, which is only 5 Å under its outermost atoms, moved by their initial-state shifts to the mean of that element's atoms there.", "binding_energy_eV": {"In 3d5/2": {"r²SCAN": 450.38, "HSE06": 450.5, "PBEsol": 450.19}, "Ga 2p3/2": {"r²SCAN": 1123.01, "HSE06": 1123.15, "PBEsol": 1122.76}, "Zn 2p3/2": {"r²SCAN": 1027.16, "HSE06": 1027.3, "PBEsol": 1027.0}, "O 1s": {"r²SCAN": 536.04, "HSE06": 536.05, "PBEsol": 536.09}}, "standard_deviation_of_those_atoms'_levels_in_r²SCAN_eV": {"In": 0.25, "Ga": 0.2, "Zn": 0.23, "O": 0.27}, "electronic_permittivity_in_the_slab's_middle_in_r²SCAN": 4.2, "change_of_the_vacuum_level_from_the_clean_face's_in_r²SCAN_eV": -0.11}, "lines": [{"line": "F 1s", "atom": "F1", "which_is": "F, bonded to Ga of the surface", "atoms_like_it_with_itself": 1, "bond_lengths_ang": {"surface Ga": [1.75]}, "height_over_the_clean_face's_outermost_heavy_atom_ang": -1.1, "binding_energy_eV": {"r²SCAN": 689.97, "HSE06": 689.98, "PBEsol": 689.9}, "shifts": [{"from": "free NF3's F bonded to N", "eV": {"r²SCAN": -4.83, "HSE06": -4.87, "PBEsol": -4.87}, "initial-state_part_in_r²SCAN_eV": -3.27, "final-state_part_in_r²SCAN_eV": -1.56}], "in_r²SCAN": {"bader_charge_without_and_with_the_hole_e": [-0.73, 0.03], "species'_gain_of_bader_electrons_with_the_hole": 0.22, "correction_for_the_hole's_images_already_included_eV": 2.57}}, {"line": "F 1s", "atom": "F2", "which_is": "F, bonded to Ga of the surface", "atoms_like_it_with_itself": 1, "bond_lengths_ang": {"surface Ga": [1.86]}, "height_over_the_clean_face's_outermost_heavy_atom_ang": -1.4, "binding_energy_eV": {"r²SCAN": 690.17, "HSE06": 690.12, "PBEsol": 690.08}, "shifts": [{"from": "free NF3's F bonded to N", "eV": {"r²SCAN": -4.62, "HSE06": -4.73, "PBEsol": -4.69}, "initial-state_part_in_r²SCAN_eV": -2.78, "final-state_part_in_r²SCAN_eV": -1.84}], "in_r²SCAN": {"bader_charge_without_and_with_the_hole_e": [-0.77, -0.02], "species'_gain_of_bader_electrons_with_the_hole": 0.25, "correction_for_the_hole's_images_already_included_eV": 2.54}}, {"line": "N 1s", "atom": "N3", "which_is": "N, bonded to 2 O of the surface", "atoms_like_it_with_itself": 1, "bond_lengths_ang": {"surface O": [1.14, 1.56]}, "height_over_the_clean_face's_outermost_heavy_atom_ang": -0.1, "binding_energy_eV": {"r²SCAN": null, "HSE06": null, "PBEsol": null}}, {"line": "F 1s", "atom": "F4", "which_is": "F, bonded to Zn and In of the surface", "atoms_like_it_with_itself": 1, "bond_lengths_ang": {"surface Zn": [2.03], "surface In": [2.07]}, "height_over_the_clean_face's_outermost_heavy_atom_ang": 0.0, "binding_energy_eV": {"r²SCAN": 690.88, "HSE06": 690.88, "PBEsol": 690.76}, "shifts": [{"from": "free NF3's F bonded to N", "eV": {"r²SCAN": -3.92, "HSE06": -3.97, "PBEsol": -4.02}, "initial-state_part_in_r²SCAN_eV": -1.89, "final-state_part_in_r²SCAN_eV": -2.03}], "in_r²SCAN": {"bader_charge_without_and_with_the_hole_e": [-0.74, -0.01], "species'_gain_of_bader_electrons_with_the_hole": 0.25, "correction_for_the_hole's_images_already_included_eV": 2.69}}, {"line": "O 1s", "atom": "O5", "which_is": "surface O bonded to 3 Zn, and to N of the species", "atoms_like_it_with_itself": 1, "bond_lengths_ang": {"Zn": [1.99, 2.01, 2.16], "species N": [1.56]}, "height_over_the_clean_face's_outermost_heavy_atom_ang": -1.7, "doubt": "Its energy was slow to settle, probably as electrons drifted into a level that the hole pulls down. So every functional's value may include some or all of that transfer, and a measured line may be split, or lie higher. ", "binding_energy_eV": {"r²SCAN": 537.67, "HSE06": 537.73, "PBEsol": 537.73}, "shifts": [{"from": "the substrate's own line", "eV": {"r²SCAN": 1.63, "HSE06": 1.69, "PBEsol": 1.65}, "initial-state_part_in_r²SCAN_eV": 1.6, "final-state_part_in_r²SCAN_eV": 0.03}], "in_r²SCAN": {"bader_charge_without_and_with_the_hole_e": [-0.89, -0.59], "correction_for_the_hole's_images_already_included_eV": 2.59}}, {"line": "Zn 2p3/2", "atom": "Zn6", "which_is": "surface Zn bonded to 3 O, and to F of the species", "atoms_like_it_with_itself": 1, "bond_lengths_ang": {"O": [1.89, 2.02, 2.07], "species F": [2.03]}, "height_over_the_clean_face's_outermost_heavy_atom_ang": -1.6, "binding_energy_eV": {"r²SCAN": 1028.11, "HSE06": 1028.29, "PBEsol": 1027.87}, "shifts": [{"from": "the substrate's own line", "eV": {"r²SCAN": 0.95, "HSE06": 0.99, "PBEsol": 0.88}, "initial-state_part_in_r²SCAN_eV": 0.6, "final-state_part_in_r²SCAN_eV": 0.35}], "in_r²SCAN": {"bader_charge_without_and_with_the_hole_e": [1.34, 1.92], "correction_for_the_hole's_images_already_included_eV": 2.51}}, {"line": "In 3d5/2", "atom": "In7", "which_is": "surface In bonded to 3 O, and to F of the species", "atoms_like_it_with_itself": 1, "bond_lengths_ang": {"O": [1.95, 2.04, 2.15], "species F": [2.07]}, "height_over_the_clean_face's_outermost_heavy_atom_ang": -0.7, "binding_energy_eV": {"r²SCAN": 451.24, "HSE06": 451.4, "PBEsol": 451.04}, "shifts": [{"from": "the substrate's own line", "eV": {"r²SCAN": 0.85, "HSE06": 0.9, "PBEsol": 0.85}, "initial-state_part_in_r²SCAN_eV": 0.59, "final-state_part_in_r²SCAN_eV": 0.26}], "in_r²SCAN": {"bader_charge_without_and_with_the_hole_e": [1.88, 2.3], "correction_for_the_hole's_images_already_included_eV": 2.58}}, {"line": "Ga 2p3/2", "atom": "Ga8", "which_is": "surface Ga bonded to 3 O, and to F of the species", "atoms_like_it_with_itself": 2, "bond_lengths_ang": {"O": [1.8, 1.85, 1.85], "species F": [1.86]}, "height_over_the_clean_face's_outermost_heavy_atom_ang": -1.7, "binding_energy_eV": {"r²SCAN": 1122.89, "HSE06": 1123.01, "PBEsol": 1122.66}, "shifts": [{"from": "the substrate's own line", "eV": {"r²SCAN": -0.12, "HSE06": -0.14, "PBEsol": -0.1}, "initial-state_part_in_r²SCAN_eV": -0.61, "final-state_part_in_r²SCAN_eV": 0.49}], "in_r²SCAN": {"bader_charge_without_and_with_the_hole_e": [1.91, 2.31], "range_of_the_like_atoms'_initial-state_shifts_from_this_one_eV": [0.0, 0.31], "correction_for_the_hole's_images_already_included_eV": 2.51}}], "agreement_of_the_functionals": {"shifts_whose_sign_they_agree_on": 7, "shifts_whose_sign_they_disagree_on": 0, "their_mean_span": "0.07 eV, or 3% of the shifts' mean size"}, "clean_face's_top_atoms'_binding_energies_in_r²SCAN_eV": ["Ga bonded to 4 O, 2.5 Å deep: 1122.68", "Ga bonded to 4 O, 1.2 Å deep: 1123.17", "Zn bonded to 3 O, 3.0 Å deep: 1027.48", "Zn bonded to 3 O, 1.9 Å deep: 1028.13", "O bonded to Ga and In, 0.0 Å deep: 535.19", "In bonded to 4 O, 1.1 Å deep: 450.23", "O bonded to 2 Ga and Zn, 3.1 Å deep: 536.43", "O bonded to Zn and 2 Ga, 0.9 Å deep: 537.14", "O bonded to Ga, Zn and In, 2.0 Å deep: 536.06", "O bonded to Ga, Zn and In, 2.1 Å deep: 536.50", "O bonded to 3 Ga, 2.8 Å deep: 535.98", "O bonded to 3 Ga, 1.5 Å deep: 537.15", "O bonded to 2 Ga, 0.4 Å deep: 535.70"], "structure": {"about": "In Å, with z along the outward normal. The atoms with lines are numbered, and the rest of the species and the slab's nearest atoms follow.", "cell_ang": [[10.829, 0.0, 0.0], [0.318, 10.751, 0.0], [0.0, 0.0, 22.0]], "atoms": ["F1 0.00 0.00 0.00", "F2 0.98 -4.37 -0.35", "N3 -1.06 -5.46 0.91", "F4 -4.22 -3.13 1.03", "O5 -1.49 -5.51 -0.59", "Zn6 -5.44 -3.46 -0.56", "In7 -3.46 -1.30 0.41", "Ga8 2.68 -5.06 -0.67", "O -1.30 -4.44 1.38", "Ga 0.88 -0.15 -1.51", "O 3.38 -6.20 0.53", "O 3.61 -3.55 -1.19", "O 1.95 -5.86 -2.17", "O -3.24 0.52 1.07", "Zn -2.26 -3.85 -1.36", "Zn -3.26 -6.45 -0.82", "O -4.08 -4.69 -1.41", "O -2.55 -2.00 -1.27", "O -5.22 -1.42 -0.82", "Zn 0.09 -5.45 -2.06", "O 4.72 -6.41 -1.94", "O -1.13 -3.97 -2.96", "Ga 4.64 -7.19 -0.27", "O 0.44 1.13 -2.73", "O 0.62 -1.76 -2.40", "Ga 3.22 -6.72 -3.18", "O 2.76 -0.48 -1.34", "O -0.73 -6.77 -3.33", "Ga -4.80 -5.18 -3.08", "Ga -3.74 1.79 -0.08", "In -4.04 -1.56 -2.79", "O -2.60 2.44 -1.44"]}, "run_times": ["the ground state of a slab in VASP, in PBEsol and then r²SCAN and then HSE06, with its answer to a field (97 atoms): 1,834 s on 16 vCPUs (AMD EPYC).", "a core hole of a slab in VASP, in PBEsol and then r²SCAN and then HSE06, 8 runs (97 atoms): 836 to 1,369 s each on 16 vCPUs (AMD EPYC, Intel Xeon)."]}